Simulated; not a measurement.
{"formula": "Fe2Ni9Ag", "space_group": "P4/mmm", "property": "plasma frequency and Fermi velocity", "method": {"name": "r²SCAN", "program": "The DFT code and BoltzTraP2 26.3.1", "known_error": "In our tests on 28 metals, its plasma frequencies missed the measured ones by 13% in the median and were mostly too high, most of all in the magnets Fe and FeSn, at 1.7 and 2.6 times the measured."}, "notes": ["BoltzTraP2 interpolated the bands from 2356 irreducible k-points. The sums over the Fermi surface are at 300 K, without spin–orbit coupling. The plasma frequency is Drude's, unscreened. All electrons are taken to have one mean free path λ, which isn't calculated. Correlations that make electrons heavier are left out.", "These are the figures of the magnetic order that is given, and can change much with that order.", "The remaining notes are on the crystal's structure and ground state.", "r²SCAN puts the magnetic metals Cr, Fe and Co too low in energy beside many of their compounds, so one that has been made can seem unstable, most of all where that element is among its competing phases.", "r²SCAN can give a metal moments that are too large, or that the real one lacks, and can choose the wrong order."], "values": {"plasma_frequency_eV": 6.12, "rms_fermi_velocity_1e5_m_per_s": 5.01, "resistivity_times_mean_free_path_1e-16_ohm_m2": 8.89, "lowest_plasma_frequency_eV": 5.81, "highest_plasma_frequency_eV": 6.26, "resistivity_times_mean_free_path_along_best_axis_1e-16_ohm_m2": 7.89, "resistivity_times_mean_free_path_along_worst_axis_1e-16_ohm_m2": 11.9, "spin_polarisation_of_current_percent": 69}, "structure": {"cell": {"a": 3.56, "c": 10.67}, "sites": [["Fe", "2g", 0, 0, 0.3358], ["Ni", "1c", 0.5, 0.5, 0], ["Ni", "2e", 0, 0.5, 0.5], ["Ni", "2h", 0.5, 0.5, 0.3389], ["Ni", "4i", 0, 0.5, 0.1789], ["Ag", "1a", 0, 0, 0]], "relaxed_in": "r²SCAN", "starting_structure": "a guess, made by putting other elements into a known structure and scaling its cell"}, "ground_state": {"method": "r²SCAN", "program": "dft", "energy_above_hull_meV_per_atom": 88, "magnetic_order": "ferromagnetic"}, "notes_on_the_results": {"notes": ["The plasma frequency is 6.26 eV in the ab plane and 5.81 along c, with a root mean square of 6.12.", "The resistivity times λ is 7.89 × 10⁻¹⁶ Ω m² in the ab plane and 11.9 along c, with a harmonic mean of 8.89.", "The mean plasma frequency is 5.62 eV for the majority spin and 2.41 eV for the minority spin, which add in squares. In these sums the two spins have 0.14 and 0.50 states per eV and atom, with root-mean-square velocities of 9.85 and 2.23 × 10⁵ m/s. With one relaxation time, the current's spin polarisation is 69%, in favour of the majority spin."]}, "run_times": {"this_property": ["r²SCAN single point with band energies, 19 runs (12 atoms, 726 k-points, spin-polarised): from 26 s (bands at 177 k-points) to 94 s (bands at 320 k-points) on 16 vCPUs (Intel Xeon), summing to 18 min.", "BoltzTraP2, band interpolation and Boltzmann transport, 5 runs (12 atoms): from 45 s (23 bands, 355 irreducible k-points) to 1.7 min (23 bands, 2,356 irreducible k-points) on 4 vCPUs (AMD EPYC), summing to 4.9 min.", "Together these used 5.1 vCPU-hours."]}}